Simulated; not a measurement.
{"formula": "Y2OS2", "space_group": "P2_1/c", "property": "doping limits", "method": {"name": "r²SCAN supercells of the charged native defects, at one k-point, corrected for their size, and set against HSE06's band edges", "program": "VASP 6.6.1, with our DFT code for the band edges and the permittivity, and pydefect 0.10.1 for the correction", "known_error": "Where two crystals' limits differed by 0.75 eV or more, the one with the lower value had reached the higher measured carrier density in 26 of 26 p-type pairs, mostly against three oxides, and 36 of 47 n-type ones, and in wide gaps the limits can be too hopeful by 0.7 eV or more."}, "notes": ["The limits are from vacancies of Y, O and S; interstitial Y, O and S; the antisites O on Y, S on Y, Y on O and Y on S. Net charges are in brackets, with any spin. With its electrons paired, each is taken at its usual charges, or, if it has none, at growing charges of both signs, up to one that is too great for it, and beyond 4 only as far as its ions' full charges lead. Unpaired electrons are tried where one of those states has a level for them. A listed state needn't be the defect's stable one anywhere in the gap, and at a high charge may include carriers that the host traps beside it. The supercell has 60 atoms, and its images lie 9.7 Å apart. There, at one mean-value k-point, away from Γ, VASP relaxed 118 defect structures with PBEsol, and then, with r²SCAN, each defect's best at each charge that it held. A relaxation stops, often at its first step in the second functional, once it is predicted to gain under 4 meV more in the first or 8 meV in the second, and that gain is counted. One that runs out of steps may have up to 50 meV left. The size correction (after Kumagai and Oba) uses a static permittivity of 15.8 to 17.3 by axis.", "A limit is the Fermi level at which the first of these native defects costs nothing, and says nothing of whether a dopant dissolves or is shallow.", "The remaining notes are on the crystal's structure and ground state.", "The gap in r²SCAN is typically 20 to 30% too narrow, by our tests."], "caution": "Some of these results are doubtful; see the notes after them.", "values": {"host_band_gap_eV": 3.58, "p_type_limit_above_valence_band_eV": 0.18, "n_type_limit_below_conduction_band_eV": -0.15, "growth_for_these_limits": "the best for each doping"}, "structure": {"cell": {"a": 8.282, "b": 6.89, "c": 6.866, "beta": 99.48}, "sites": [["Y", "4e", 0.0757, 0.1444, 0.3217], ["Y", "4e", 0.3612, 0.5541, 0.2497], ["O", "4e", 0.1166, 0.0872, 0.6494], ["S", "4e", 0.1801, 0.6335, 0.5758], ["S", "4e", 0.4241, 0.2234, 0.4694]], "relaxed_in": "r²SCAN", "starting_structure": "a measured one from the Crystallography Open Database"}, "ground_state": {"method": "r²SCAN", "program": "our DFT code", "energy_above_hull_meV_per_atom": 11, "magnetic_order": "none"}, "notes_on_the_results": {"notes": ["Aligned by the mean electrostatic potential, HSE06's valence-band top lies 0.43 eV below r²SCAN's, and its conduction-band bottom 0.19 eV above r²SCAN's, whose gap is 2.97 eV with the supercell's settings. The chemical potentials are bounded by the crystal's competing phases, calculated in our DFT code with r²SCAN at 0 K, and by O₂ at 1000 K and 1 bar, with free energies from CODATA and the NIST-JANAF tables. Any lower form of its own formula is ignored. These energies put the crystal 11 meV per atom above its competing phases of other formulas, which is within the functional's error, so it is taken as level with them, which narrows the chemical potentials' range or fixes them.", "p-type limit: 0.18 eV, counted from the valence-band top into the gap. With the Fermi level there, the S vacancy (2+) costs nothing. The mean of this limit and that from DD-RSH-CAM's edge is too near zero to tell whether p-type doping is hindered. This is with chemical potentials, counted from the elements at 0 K, of −6.02 eV for Y, −2.77 eV for O and 0.00 eV for S, in equilibrium with elemental S, solid Y₂S₃ (structure by analogy) and solid Y₂O₂S from the Materials Project.", "In that growth, with the Fermi level at the valence-band top, the formation energies, in the order in which the donors would pin it, are −0.36 eV for the S vacancy (2+), −0.28 eV for the O vacancy (2+), 2.45 eV for Y on S (5+), 1.98 eV for S on Y (3+), 4.14 eV for Y on O (5+), 3.63 eV for Y on S (4+, spin 1/2), 3.80 eV for O on Y (4+, spin 1/2), 2.96 eV for interstitial Y (3+), 2.03 eV for S on Y (2+, spin 1/2), 3.87 eV for O on Y (3+), 5.27 eV for Y on O (4+, spin 1/2), 1.52 eV for the O vacancy (+, spin 1/2), 1.75 eV for S on Y (+), 1.80 eV for the S vacancy (+, spin 1/2), 5.68 eV for Y on S (3+, spin 1), 4.35 eV for O on Y (2+, spin 1/2), 6.92 eV for Y on O (3+), 5.15 eV for interstitial Y (2+, spin 1/2), 7.89 eV for Y on S (2+, spin 1/2), 8.44 eV for Y on O (2+, spin 1/2), 10.72 eV for Y on S (+, spin 1) and 11.11 eV for Y on O (+, spin 1). Where a defect costs more at a greater charge, by these energies it never takes that charge with the Fermi level in the gap. For O on Y (+) there is only a rough estimate from PBEsol, by which it would pin the Fermi level later. Around the S vacancy (2+), its 5 nearest Y (at first 2.74 to 2.95 Å away) move about 0.2 Å outwards, its nearest O (at first 3.15 Å away) moves about 0.1 Å inwards, and its nearest S (at first 3.33 Å away) moves about 0.3 Å inwards.", "n-type limit: −0.15 eV, counted from the conduction-band bottom into the gap, and so inside the band. Only with the Fermi level there would the Y vacancy (3−) cost nothing. In a gap this wide, the error in that edge leaves it open whether n-type doping is hindered. This is with chemical potentials, counted from the elements at 0 K, of −1.98 eV for Y, −5.46 eV for O and −2.69 eV for S, in equilibrium with solid Y₂S₃ (structure by analogy), solid Y₂O₂S from the Materials Project and solid Y₃S₄ (structure by analogy). The limit depends on how stable solid Y₂S₃ and solid Y₃S₄ really are, for which only a predicted structure was used.", "In that growth, with the Fermi level at the conduction-band bottom, the formation energies, in the order in which the acceptors would pin it, are 0.46 eV for the Y vacancy (3−), 1.90 eV for O on Y (5−), 0.94 eV for interstitial O (2−), 3.38 eV for S on Y (5−), 3.89 eV for O on Y (4−, spin 1/2), 4.07 eV for S on Y (4−, spin 1/2), 2.15 eV for interstitial S (2−), 4.60 eV for O on Y (3−), 3.15 eV for the Y vacancy (2−, spin 1/2), 5.26 eV for S on Y (3−), 7.40 eV for Y on S (3−), 7.54 eV for Y on O (3−), 6.06 eV for S on Y (2−, spin 1/2), 3.29 eV for interstitial S (−, spin 1/2), 3.33 eV for interstitial O (−, spin 1/2), 6.76 eV for Y on S (2−, spin 3/2), 7.06 eV for O on Y (2−, spin 1/2), 7.36 eV for Y on O (2−, spin 1/2), 6.91 eV for S on Y (−), 7.08 eV for Y on S (−), 7.37 eV for Y on O (−, spin 1) and 9.38 eV for O on Y (−). Where a defect costs more at a greater charge, by these energies it never takes that charge with the Fermi level in the gap. Around the Y vacancy (3−), its 3 nearest O (at first 2.25 to 2.29 Å away) move about 0.25 Å outwards.", "HSE06 often falls short in a gap this wide. DD-RSH-CAM, a hybrid whose exact exchange follows the crystal's screening in r²SCAN, puts the band edges 4.0 eV apart, by our DFT code and without spin–orbit coupling. In oxides that is often 0.5 eV or more too wide. With its edges in place of HSE06's, the same defects would give a p-type limit of 0.40 eV and an n-type limit of 0.09 eV. In our tests on four oxides and nitrides, published n-type limits lay within about 0.2 eV of DD-RSH-CAM's, and three p-type ones between the two hybrids'.", "The S vacancy (2−) and the S vacancy (−) are left out, since each doesn't hold that charge here, and gives electrons to the conduction band or to distant atoms. Whether a defect holds a charge was tested only in PBEsol or r²SCAN, so a state that is left out might be held with the Fermi level between r²SCAN's band edge and HSE06's. The n-type limit lies beyond r²SCAN's own band edge, so such a state could pin the Fermi level sooner. A hole or an electron in a wide orbital that is made of a band's own states is taken to move with that band's edge from r²SCAN to HSE06. The formation energies above include that change, which is 0.43 eV for S on Y (2+, spin 1/2), 0.19 eV for Y on O (−, spin 1), 0.38 eV for Y on O (3−), 0.38 eV for Y on O (2−, spin 1/2), 0.38 eV for Y on S (−), 0.38 eV for Y on S (3−) and 0.38 eV for Y on S (2−, spin 3/2)."]}, "run_times": {"this_property": ["Our DFT code, r²SCAN single point (20 atoms, 24 k-points): 11 s on 4 vCPUs (AMD EPYC).", "Our DFT code, HSE06 single point with band energies (20 atoms, 24 k-points, bands at 1 k-point): 1.8 min on 16 vCPUs (AMD EPYC).", "Our DFT code, r²SCAN single point with band energies (20 atoms, 54 k-points, bands at 4 k-points): 18 s on 4 vCPUs (AMD EPYC).", "Our DFT code, r²SCAN DFPT Γ-point phonons, permittivity and Born charges with their ground state (20 atoms, 24 k-points, further k-points of its own for the field's response): 55 s on 16 vCPUs (AMD EPYC).", "pydefect, finite-size charge corrections, 170 runs: 2 to 3 s each on 4 vCPUs, summing to 7.2 min.", "Our DFT code, r²SCAN DFPT permittivity and Born charges with their ground state (20 atoms, 24 k-points, further k-points of its own for the field's response): 24 s on 16 vCPUs (AMD EPYC).", "Our DFT code, RPA@r²SCAN dielectric matrix at one q-point with its ground state (20 atoms, 2 k-points, 1,612 empty bands, 150 eV screening cutoff): 54 s on 16 vCPUs (AMD EPYC).", "Our DFT code, DD-RSH-CAM single point (20 atoms, 24 k-points): 2.0 min on 16 vCPUs (AMD EPYC).", "Our DFT code, DD-RSH-CAM's screened stand-in single point with band energies (20 atoms, 24 k-points, bands at 1 k-point): 2.9 min on 16 vCPUs (AMD EPYC).", "Its runs, timed or not, include those on the perfect crystal, and any on an element, but not those behind its hull of competing phases."]}}